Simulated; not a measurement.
{"formula": "Sr2Zn2O2TeSe", "space_group": "P3m1", "property": "second-order optical susceptibility", "method": {"name": "r²SCAN perturbation theory to third order, for the electrons at low frequency with the ions held", "program": "The DFT code, with our own scripts for the figures over directions", "known_error": "In our tests on CdTe, ZnGeP₂, GaAs and ZnO, whose gaps in r²SCAN are under 1.5 eV, the largest entries were 1.2, 1.2, 1.35 and 3.2 times those measured with infrared light (ZnO's by Zu et al., arXiv:2304.14532), and a smaller entry was far rougher."}, "notes": ["The response has local fields but no excitons, and keeps r²SCAN's own gap, which is about 1.5 eV on its k-mesh, though a mesh can miss the band edges.", "d is half of χ⁽²⁾, in Voigt's notation with x along a and z along c. Symmetry, and Kleinman's at low frequency, gives the entries that aren't listed, and all change sign in the inverted crystal.", "A powder's d is Kurtz and Perry's root mean square over orientations, which ignores phase matching. The largest d is a size, without its sign.", "r²SCAN can make the gap of an oxide of Zn far too narrow and the electrons' response too large, as in our tests it made ZnO's d₃₃ three times what Zu et al. (arXiv:2304.14532) measured.", "The values leave out spin–orbit coupling.", "The remaining notes are on the crystal's structure and ground state.", "The gap of an oxide of Zn, Cd, In or tetravalent Sn in r²SCAN is often half the real one.", "With spin–orbit coupling a gap in r²SCAN is usually too narrow, so it needn't be nearer the real one than the gap without."], "structure": {"cell": {"a": 4.108, "c": 12.067}, "sites": [["Sr", "1a", 0, 0, 0], ["Sr", "1b", "1/3", "2/3", 0.4803], ["Zn", "1c", "2/3", "1/3", 0.2718], ["Zn", "1c", "2/3", "1/3", 0.7916], ["O", "1c", "2/3", "1/3", 0.4283], ["O", "1c", "2/3", "1/3", 0.9483], ["Te", "1a", 0, 0, 0.6977], ["Se", "1b", "1/3", "2/3", 0.198]], "relaxed_in": "r²SCAN", "starting_structure": "a calculated one from the Open Quantum Materials Database"}, "values": {"powder_d_pm_per_V": 3.77, "largest_d_with_pump_and_harmonic_polarised_alike_pm_per_V": 5.84, "light_polarised_for_that_d": "along c", "d_pm_per_V": {"d33": 5.84, "d31": 2.07, "d22": 1.42}, "refractive_indices_for_light_polarised": {"across c": 2.359, "along c": 2.082}, "miller_ratio_pm_per_V": 0.053}, "ground_state": {"method": "r²SCAN", "program": "dft", "energy_above_hull_meV_per_atom": 13, "magnetic_order": "none"}, "notes_on_the_results": {"notes": ["Miller's ratio is the powder's d over the cube of the mean linear susceptibility. The run bounds its own numerical error at 0.01 pm/V in an entry of d."]}, "run_times": {"this_property": ["r²SCAN DFPT Raman tensors and χ⁽²⁾ with their ground state (8 atoms, 72 k-points, 400-point k-mesh for the density and further k-points of its own for the field's response): 3.6 min on 16 vCPUs (Intel Xeon)."]}}